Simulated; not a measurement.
{"formula": "La2RuPt3Al4", "space_group": "P-4m2", "property": "Mössbauer parameters", "of": {"nucleus": "99Ru"}, "method": {"name": "r²SCAN", "program": "dft", "known_error": "In our tests its isomer shifts missed 11 measured ones by 0.06 mm/s on average, of a range of 1.9."}, "notes": ["The parameters are for atoms at rest. Velocities are for the γ ray of 89.4 keV. The coupling is eQVzz, for the excited level's tabulated quadrupole moment Q of +231 mb (Stone, IAEA, INDC(NDS)-0833, 2021).", "The isomer shift is against Ru metal, from the density at the nucleus by a straight line that is fitted to the measured shifts of 11 sites. Four of those are complex ions, which we calculated in salts of our own choice. We haven't compared this nucleus's calculated couplings with measured ones.", "Spin–orbit coupling is left out, which can move the gradients at and beside Pt. In our tests it moved some heavy elements' by next to nothing, and Bi's in Bi₂Se₃ by over half."], "structure": {"cell": {"a": 4.354, "c": 10.167}, "sites": [["La", "2g", 0, 0.5, 0.2397], ["Ru", "1a", 0, 0, 0], ["Pt", "1b", 0.5, 0.5, 0], ["Pt", "2g", 0, 0.5, 0.6311], ["Al", "1c", 0.5, 0.5, 0.5], ["Al", "1d", 0, 0, 0.5], ["Al", "2g", 0, 0.5, 0.8806]], "relaxed_in": "r²SCAN", "starting_structure": "a calculated one from the Alexandria database"}, "values": {"sites": {"Ru": {"isomer_shift_mm_per_s": -0.31, "quadrupole_coupling_mm_per_s": 0.6, "Vzz_1e21_V_per_m2": 7.73, "asymmetry": 0, "Vzz_axis": "along c"}}}, "ground_state": {"method": "r²SCAN", "program": "dft", "energy_above_hull_meV_per_atom": 28, "magnetic_order": "none"}, "notes_on_the_results": {"notes": ["By Löwdin's projections, Ru's d orbitals hold 7.63 electrons, and dxy + dx²−y² − (dxz + dyz)/2 − dz² is −0.23, with z along the axis of Vzz. These counts move charge from anions to cations, so they compare only between sites with like neighbours, and to about 0.03 electron. A positive imbalance makes Vzz more positive, but uneven p orbitals, which aren't counted, often outweigh it."]}, "run_times": {"this_property": ["r²SCAN single point with electric field gradients (10 atoms, 2,028 k-points): 26 s on 16 vCPUs (AMD EPYC).", "r²SCAN single point with electric field gradients (10 atoms, 968 k-points): 43 s on 4 vCPUs (AMD EPYC).", "r²SCAN single point (10 atoms, 486 k-points): 35 s on 4 vCPUs (AMD EPYC).", "Together these used 12 vCPU-minutes."]}}